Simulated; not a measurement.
{"formula": "Na2MgPt2O6", "space_group": "C2/m", "property": "orbital make-up of the electronic states", "method": {"name": "r²SCAN, with Löwdin's projections of the states", "program": "our DFT code", "known_error": "In our tests on 61 crystals, our DFT code and VASP agreed within 0.05 eV on a centre and 1 point on a share nine times in ten, but another choice of orbitals often changes a share by 10 to 60% of itself, and typically moves a centre by 0.1 eV, or by 0.3 for an early metal's d and 0.7 for a metal's p."}, "notes": ["Our DFT code projects the states on free atoms' orbitals, made orthogonal by Löwdin's method, and our own script averages over energy, so counts and shares are approximate.", "A shell's centre is the mean energy of the middle 80% of its filled states, over all its element's atoms, and its marks are the means around their 10% and 90% points. Its count includes its share of the bonds, so a formally empty shell has one too.", "What a shell has below the lowest energy that is counted, as in the 2s bands of N, O and F, is left out, so its count can be short.", "Energies are from the valence-band top, and states are counted down to −12 eV. A shell may have gaps between its marks, so its centre is a mean and needn't be a level. Weight in a distant band can pull a mark far out, and the centre too.", "The shares of the highest filled and the lowest empty state are means over any states that are degenerate with them. Those within 0.3 eV can differ, since a flatter band nearby can outweigh that state.", "The rest of the states lies in shells that aren't named, such as most elements' outer s, or in no orbital, as between the atoms. Most metals' empty p shells aren't projected on, so their neighbours' counts and shares take in part of that weight.", "These states are calculated without spin–orbit coupling, which would split Pt 5d.", "The remaining notes are on the crystal's structure and ground state.", "In our tests on compounds of Rh, Ir, Pd, Pt or Au with oxygen or a halogen, the gap in r²SCAN was typically 30 to 50% narrower than HSE06's, which may itself be too wide."], "structure": {"cell": {"a": 5.277, "b": 9.269, "c": 5.644, "beta": 108.39}, "sites": [["Na", "4g", 0, 0.1653, 0], ["Mg", "2c", 0, 0, 0.5], ["Pt", "4h", 0, 0.3347, 0.5], ["O", "4i", 0.2698, 0, 0.3071], ["O", "8j", 0.2331, 0.1729, 0.694]], "relaxed_in": "r²SCAN", "starting_structure": "a calculated one from the Alexandria database"}, "values": {"filled_shells": {"Pt 5d": {"electrons_per_atom": 7.7, "centre_eV": -3.45, "lower_mark_eV": -6.4, "upper_mark_eV": -0.4}, "O 2p": {"electrons_per_atom": 5.0, "centre_eV": -3.34, "lower_mark_eV": -6.2, "upper_mark_eV": -0.7}}, "shares_within_0.3_eV_of_the_valence_band_top_percent": {"O 2p": 51, "Pt 5d": 46, "the rest": 3}, "shares_within_0.3_eV_of_the_conduction_band_bottom_percent": {"Pt 5d": 50, "O 2p": 35, "the rest": 15}, "shares_of_the_highest_filled_state_percent": {"O 2p": 61, "Pt 5d": 37, "the rest": 2}, "shares_of_the_lowest_empty_state_percent": {"Pt 5d": 51, "O 2p": 32, "the rest": 17}}, "ground_state": {"method": "r²SCAN", "program": "our DFT code", "energy_above_hull_meV_per_atom": 0, "magnetic_order": "none"}, "run_times": {"this_property": ["Our DFT code, r²SCAN single point with density of states (11 atoms, 180 k-points, 1,859-point k-mesh for the density of states): 35 s on 16 vCPUs (Intel Xeon)."]}}